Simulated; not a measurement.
{"formula": "SrUO4", "space_group": "R-3m", "property": "refractive index and optical absorption", "method": {"name": "r²SCAN by independent particles, moved to HSE06's gap, without excitons, local fields, phonons or spin–orbit coupling", "program": "dft", "known_error": "In our tests on 54 crystals with direct gaps over 1.2 eV, it missed the refractive index measured below the gap by 3% on average, while Abbe numbers were about a quarter too high, and absorption near the edge was often only half the measured."}, "notes": ["The onsets share the error of HSE06's gap. In our three tests on gaps that end in an empty f level, HSE06 without spin–orbit coupling lay 0 to 1.1 eV above the measured optical gap.", "Coordinates of k are in the reciprocal axes of the conventional cell.", "The remaining notes are on the crystal's structure and ground state.", "Where empty 5f levels set the gap, that in r²SCAN can be far narrower than a hybrid functional's, and we haven't tested it against measurement.", "With spin–orbit coupling a gap in r²SCAN is usually too narrow, so it needn't be nearer the real one than the gap without."], "caution": "Some of these results are doubtful; see the notes after them.", "values": {"refractive_index_at_long_wavelengths": 2.26, "electronic_permittivity": 5.09, "refractive_index_at_589_nm": 2.37, "refractive_index_at_589_nm_by_polarisation": {"across c": 2.41, "along c": 2.27}, "birefringence_at_long_wavelengths": 0.067, "birefringence_at_589_nm": 0.139, "abbe_number": 14, "onset_of_direct_absorption_at_1_per_μm_eV": 3.89, "onset_above_band_gap_eV": 0.35, "onset_of_direct_absorption_at_10_per_μm_eV": 3.9, "direct_absorption_at_589_nm_per_μm": 0, "efficiency_of_an_ideal_solar_cell_0.5_μm_thick_by_direct_absorption_percent": 0.1}, "structure": {"cell": {"a": 3.921, "c": 18.556}, "sites": [["Sr", "3a", 0, 0, 0], ["U", "3b", 0, 0, 0.5], ["O", "6c", 0, 0, 0.1402], ["O", "6c", 0, 0, 0.3938]], "relaxed_in": "r²SCAN", "starting_structure": "a calculated one from the Materials Project"}, "ground_state": {"method": "r²SCAN", "program": "dft", "energy_above_hull_meV_per_atom": 0, "magnetic_order": "none"}, "notes_on_the_results": {"notes": ["Every transition is moved up by 1.28 eV, which makes the least direct gap 3.89 eV, as in HSE06. The band gap in HSE06 is 3.55 eV, and without phonons nothing is absorbed between the two.", "The transition across r²SCAN's least direct gap, at a point near k = (0.23, 0.05, 0.94), is weak: its Kane energy 2|p|²/m is 0.33 eV, as a mean over polarisations (0.49 across c and 0.00 along c). No transition at that point up to 3.0 eV higher has a mean Kane energy of 1 eV. But absorption is strong just above that gap, so the transition across the least direct gap doesn't describe the edge.", "Some polarisation reaches 1 per μm at 3.89 eV, and at 4.05 eV all of them do, a spread of 0.16 eV. By axis, it is first reached at 3.89 eV across c and 4.05 eV along c.", "Up to 11 eV, the mean ε₂, smoothed, has peaks of 11 at 4.2 eV, 6.5 at 5.4 eV, 3.9 at 7.7 eV and 4.5 at 9.7 eV.", "With an empty 5f shell, the real absorption can begin far under HSE06's gap. UO₃'s begins about 1 eV under it (Wei et al., Chem. Sci. 16, 6744, 2025), and uranyl salts absorb from 2.5 eV (Skrodzki et al., Sci. Rep. 8, 11629, 2018), though our HSE06 gives UO₂F₂ a gap of 5.0 eV. If p, d or f levels of uranium form a band edge, spin–orbit coupling mixes them, which can brighten a weak or forbidden transition, though not one that parity forbids, and can shrink the spread between polarisations. r²SCAN misplaces the f levels of uranium, so the transitions from or to them are unreliable.", "Spin–orbit coupling, which is left out, narrows the least direct gap by 0.25 eV, and may move the onsets by as much."]}, "run_times": {"this_property": ["HSE06 single point with band energies (6 atoms, 108 k-points, bands at 4 k-points): 23 s on 16 vCPUs (AMD EPYC).", "r²SCAN single point with independent-particle optics, 2 runs (6 atoms, 196 k-points): 6 s (1 k-point for the optics, 28 empty bands) and 86 s (36 empty bands) on 4 vCPUs (AMD EPYC).", "Together these used 12 vCPU-minutes."]}}